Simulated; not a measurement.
{"formula": "CoRh2S4", "space_group": "Fd-3m", "property": "band gap", "method": {"name": "HSE06, without phonons or spin–orbit coupling", "program": "dft", "known_error": "In our tests on 44 magnetic insulators of 3d metals, HSE06 missed the measured gap, mostly an edge of absorption, by 0.7 eV on average, and was usually too wide."}, "notes": ["HSE06's band edges were sought on its k-mesh, at points where the ground state's bands lie at or near their edges, and where its own levels pointed to a narrower gap. So a place that symmetry doesn't fix is usually taken from those bands, and is only rough.", "HSE06 can open a false gap in a magnetic chalcogenide, pnictide or intermetallic compound of V, Cr, Fe, Co or Ni that is really a metal, or make a real gap far too wide: in one of our tests three times the measured one.", "Coordinates of k are in the reciprocal axes of the conventional cell.", "The remaining notes are on the crystal's structure and ground state.", "r²SCAN's large moments can open a gap in a chalcogenide or pnictide of Fe, Co or Ni that is really a metal, as FeSe is, though a real gap may also be over twice as wide.", "r²SCAN can choose the wrong magnetic order, or give one to a crystal that really has none."], "values": {"band_gap_eV": 1.44, "gap_type": "indirect", "valence_top_at": "W", "conduction_bottom_at": "near k = (1, 0.08, 0.08)", "least_direct_gap_eV": 1.57, "least_direct_gap_at": "near k = (1, 0.08, 0.08)"}, "structure": {"origin_choice": 2, "cell": {"a": 9.821}, "sites": [["Co", "8a", 0.125, 0.125, 0.125], ["Rh", "16d", 0.5, 0.5, 0.5], ["S", "32e", 0.2589, 0.2589, 0.2589]], "relaxed_in": "r²SCAN", "starting_structure": "a calculated one from the Materials Project"}, "ground_state": {"method": "r²SCAN", "program": "dft", "energy_above_hull_meV_per_atom": 0, "band_gap_eV": 0.47, "magnetic_order": "antiferromagnetic"}, "notes_on_the_results": {"notes": ["At their nearest, the two edges' k-points lie 0.27 Å⁻¹ apart."]}, "run_times": {"this_property": ["HSE06 single point with band energies (14 atoms, 3×3×3 k-mesh, bands at 4 k-points, spin-polarised): 82 s on 16 vCPUs (AMD EPYC)."]}}